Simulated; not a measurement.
{"property": "migration barrier, by several methods", "host": "AlN", "host_structure": "wurtzite", "defect": "interstitial Ca", "charge": 2, "unpaired_electrons": 0, "definition": "The highest point of the lowest path that was found on which the guest can travel without end in at least one direction, counted from the defect's lowest form (a form is a relaxed local minimum), at a fixed charge and spin. As for diffusion in equilibrium, the path needn't pass through that form, though a guest that starts there has to get out of it first. The guest may take a host atom's site while that atom stays beside it (within 3.3 Å for the lowest form, unless the path has a lower one, and about 4.7 Å on the way, or 0.3 Å more in the larger cell). It leaves out the energy to form the defect, and any trapping at others. That path is r²SCAN's, for travel within the (0 0 1) plane. Only this charge was tried. It needn't be the stable one at a given Fermi level.", "in_every_method": "The structures are r²SCAN's, in fixed supercells on the host's r²SCAN lattice, and the other methods' values are at those. A method shares the doubts of those that it builds on. There is no zero-point, thermal or spin–orbit term, and the two functionals have no added dispersion term. The values are for supercells with no spin polarisation, and a state with opposite moments on two parts of the defect can be lower. A charged cell has a uniform background, and no correction, which would nearly cancel in a barrier.", "check_against_measurements": "Only the two functionals were set against measurements of anything like this defect. The search can miss a lower form or path, which no later method would mend, and a measured barrier can include trapping or be along a harder direction.", "methods": [{"method": "r²SCAN", "program": "dft", "how": "Plane-wave PAW DFT, on the host's r²SCAN lattice, with the supercell fixed and all atoms free. Forms were relaxed from many starts and joined by climbing-image elastic bands, in r²SCAN at 420 eV, in 96 sites with one mean-value k-point. The search then went on from its low forms and hops in 300 sites with the Γ point. In all it took 119 relaxations and 68 bands in r²SCAN. r²SCAN's barrier is from single points on the deciding structures, at 520 eV with one mean-value k-point. Those runs were made earlier, and aren't among the times below.", "known_error": "It missed 10 loosely measured barriers of interstitials, most in nitrides, by 0.43 eV on average (at worst 1.15 too low).", "barrier_eV": 0.72}, {"method": "HSE06", "program": "dft", "how": "r²SCAN's value, plus the change from r²SCAN to HSE06 in self-consistent single points, in 96 sites at 520 eV with one mean-value k-point.", "known_error": "With its own structures it did about as well as r²SCAN on those.", "barrier_eV": 0.74}, {"method": "RPA+ on r²SCAN's orbitals", "program": "dft", "how": "r²SCAN's value, plus the change from r²SCAN to exact exchange with random-phase correlation and a local short-range correction, evaluated once on r²SCAN's orbitals. That is for the whole cell of 96 sites at 500 eV, without the cores' correlation, at the one k-point (½, ½, 0).", "known_error": "It wasn't checked on this sort of defect, and was no nearer than r²SCAN to other guests' measured barriers. Another k-point moved its change by up to 0.24 eV in a test with a small gap, and by 0.03 or less in four others.", "barrier_eV": 0.77, "each_run_with_its_scf": ["10.7 minutes on 32 vCPUs, with 16 GiB", "7.6 minutes on 32 vCPUs, with 16 GiB"]}, {"method": "RPA+ on HSE06's orbitals", "program": "dft", "how": "HSE06's value, plus the change from HSE06 to exact exchange with random-phase correlation and a local short-range correction, evaluated once on HSE06's orbitals. That is for the whole cell of 96 sites at 500 eV, without the cores' correlation, at the one k-point (½, ½, 0).", "known_error": "It wasn't checked on this sort of defect, and was no nearer than r²SCAN to other guests' measured barriers. Other k-points moved its change by up to 0.05 eV in five hops in Si and Ge.", "barrier_eV": 0.77, "each_run_with_its_scf": ["14.2 minutes on 32 vCPUs, with 23 GiB", "8.6 minutes on 32 vCPUs, with 23 GiB"]}, {"method": "CCSD(T) embedded in RPA+", "program": "dft", "how": "The value in RPA+ on HSE06's orbitals, plus the change when coupled cluster with singles, doubles and perturbative triples replaces it for 56 electrons on and around 1 Ca, 6 N and 5 Al, in the same cell and at the same k-point. It keeps about 8 to 11 virtual natural orbitals for each occupied one, with an MP2 correction for more. The rest of the crystal stays in RPA+.", "known_error": "It wasn't checked on this sort of defect, and was no nearer than r²SCAN to other guests' measured barriers. A larger region or more virtual orbitals moved it by up to 0.03 eV in five simple closed-shell hops.", "barrier_eV": 0.78, "each_run_with_its_scf_and_rpa": ["32.2 minutes on 32 vCPUs, with 40 GiB", "34.0 minutes on 32 vCPUs, with 40 GiB"]}], "warnings_in_those_runs": {"correlation_precision": "With these settings, the correlated method runs partly below double precision."}, "structures": {"about": "r²SCAN's places in the smaller cell, in Å, of the atoms near the change, at the minimum and then at the saddle, where like atoms are paired by nearness. The saddle needn't lie beside the minimum, so the arrows needn't show a single hop, and an atom's periodic image may be nearer to the guest than the place that is shown. A star marks CCSD(T)'s region.", "unit_cell_ang": [[3.107, 0.0, 0.0], [-1.553, 2.69, 0.0], [0.0, 0.0, 4.978]], "supercell_ang": [[0.0, 0.0, 9.957], [0.0, 10.762, 0.0], [-9.32, 5.381, 0.0]], "atoms": ["Ca* 0.00 0.00 0.00 → -0.97 -0.56 -0.06", "N* -1.00 -0.58 1.76 → -1.02 -0.59 1.96", "Al* -1.12 -0.65 -2.06 → -1.03 -0.59 -2.28", "N* -1.00 1.21 -1.66 → -1.02 1.18 -1.70", "N* 0.55 -1.48 -1.66 → 0.52 -1.48 -1.70", "N* 2.02 -0.63 0.96 → 2.00 -0.62 0.97", "N* 0.47 2.06 0.96 → 0.46 2.04 0.97", "N* -2.64 -1.52 -1.65 → -2.55 -1.48 -1.68", "Al* 0.55 2.25 -1.05 → 0.51 2.10 -0.97", "Al* 2.22 -0.65 -1.05 → 2.07 -0.61 -0.97", "Al* -1.11 1.34 1.88 → -1.03 1.34 1.90", "Al* 0.61 -1.63 1.88 → 0.64 -1.56 1.89", "Al -2.62 -1.51 1.70 → -2.69 -1.55 1.88", "N 2.06 1.19 -1.48 → 2.08 1.20 -1.49", "Al 2.10 1.21 1.59 → 2.06 1.19 1.55", "N -2.56 2.09 0.99 → -2.52 2.05 0.98", "N 0.53 -3.26 0.99 → 0.51 -3.21 0.98", "Al -2.55 2.08 -0.94 → -2.56 2.09 -0.96", "Al 0.53 -3.25 -0.94 → 0.53 -3.26 -0.96", "N -4.10 -0.61 0.98 → -4.06 -0.62 0.98", "N -2.58 -3.25 0.98 → -2.57 -3.21 0.98", "Al -4.11 -0.61 -0.93 → -4.11 -0.61 -0.96", "Al -2.58 -3.26 -0.93 → -2.58 -3.26 -0.96"]}, "run_times": ["r²SCAN single point, in the DFT code, 2 runs (97 atoms): 7 to 8 s each on 16 vCPUs (AMD EPYC).", "HSE06 single point, in the DFT code, 2 runs (97 atoms): 33 s each on 16 vCPUs (AMD EPYC).", "RPA+ single point on r²SCAN's orbitals, in the DFT code, 2 runs (97 atoms): 460 to 645 s each on 32 vCPUs (AMD EPYC).", "RPA+ single point on HSE06's orbitals, in the DFT code, 2 runs (97 atoms): 519 to 852 s each on 32 vCPUs (AMD EPYC).", "CCSD(T) within RPA+ single point on HSE06's orbitals, in the DFT code, 2 runs (97 atoms): 1,933 to 2,041 s each on 32 vCPUs (AMD EPYC)."]}